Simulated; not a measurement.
{"formula": "Au3In3Sb", "space_group": "R-3", "property": "optical response and colour of a metal", "method": {"name": "r²SCAN", "program": "dft", "known_error": "In our tests on 21 metals, its reflectance near 633 nm missed the measured one by 4 percentage points in the median, but by 19 to 28 in copper, TiN and AuAl₂, and in an earlier test by 38 in VN."}, "notes": ["The spectrum is that of independent particles, without local fields or spin–orbit coupling. The free electrons' damping isn't calculated, but taken as 0.1 eV. The transitions between bands are smeared by 0.1 eV, and their lifetimes, which would smooth peaks and dips, are left out.", "A reflectance is a flat surface's at normal incidence, and the colour is that of its mirror reflection in daylight. They and ε are means over polarisations. The film is free-standing and has that mean ε, and the sunlight is AM1.5G. The sphere is far smaller than the wavelength, and a value for a range is a mean over photon energy.", "r²SCAN puts the filled d bands of Au too high, so any transitions from them begin too low, in a true metal by some tenths of an eV.", "The lowest plasmon is taken as the first energy at which ε₁ rises through zero with an ε₂ under 2, or under 5 if that zero is sharp. The strongest peak of energy loss can lie far higher. Over 8 eV ε₁ often grazes zero, so the plasmon can be many eV wide, and another zero could have counted. Its energy hasn't been tested against measurement."], "structure": {"cell": {"a": 8.364, "c": 17.059}, "sites": [["Au", "18f", 0.0128, 0.3662, 0.4279], ["In", "18f", 0.0124, 0.2896, 0.5989], ["Sb", "6c", 0, 0, 0.1667]], "relaxed_in": "r²SCAN", "starting_structure": "a calculated one from the Alexandria database"}, "values": {"unscreened_plasma_energy_of_free_electrons_eV": 5.2, "least_unscreened_plasma_energy_over_polarisations_eV": 4.66, "polarisation_of_plasmon_and_onset": "across c", "lowest_plasmon_eV": 11.3, "interband_onset_eV": null, "reflectance_percent": {"450 nm": 76, "550 nm": 76, "633 nm": 78, "650 nm": 78}, "permittivity_at_633_nm": {"ε1": -22, "ε2": 18}, "interband_ε2": {"0.5 eV": 171, "0.75 eV": 86, "1 eV": 59, "1.25 eV": 41, "1.5 eV": 28, "2 eV": 17, "3 eV": 7.7, "5 eV": 3.4}, "plasmonic_quality_−ε1/ε2_at_633_nm": 1.2, "colour_CIELAB": {"L*": 90, "a*": 1, "b*": 1, "C*": 1}, "sunlight_absorbed_by_an_opaque_piece_percent": 20, "daylight_through_a_10_nm_film_percent": 21, "width_of_hyperbolic_range_eV": 0.0, "absorption_of_a_small_sphere_in_water_um2_per_um3": {"400 to 700 nm": 12, "700 to 1350 nm": 2.1}, "mean_interband_ε2_from_800_to_2500_nm": 67}, "ground_state": {"method": "r²SCAN", "program": "dft", "energy_above_hull_meV_per_atom": 131, "magnetic_order": "none"}, "notes_on_the_results": {"notes": ["The free electrons' plasma energy is 5.20 eV (5.4 across c and 4.7 along c). The plasmon is given for light polarised across c, where the crystal conducts best. With the transitions between bands, the lowest plasmon lies at 11.30 eV, where that polarisation's ε₁ rises through zero and ε₂, with the free electrons' part, is 0.90.", "For light polarised across c, the ε₂ of the transitions between bands is already over 1 at 0.3 eV, the lowest energy that is looked at, so no onset is given. A clear window, in which it stays under 1 just above the plasmon, is looked for only where the plasmon lies under 5 eV.", "At 633 nm, depending on the polarisation, it reflects 80% across c and 74% along c, a contrast of 6 points.", "The absorption of a small sphere of it in water has no strong, clear peak between 0.5 and 5 eV, but rises to 151 μm² per μm³ by 5 eV. The sphere's plasmon needs ε₁ near −3.5 and a small ε₂."]}, "run_times": {"this_property": ["r²SCAN single point with independent-particle optics (14 atoms, 162 k-points, 208 bands, k·p interpolation between the k-points): 3.6 min on 4 vCPUs (Intel Xeon)."]}}